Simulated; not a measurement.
{"formula": "(H5O2)(BF4)", "space_group": "P2_1/c", "property": "Bader charges", "method": {"name": "r²SCAN+rVV10, with Bader's analysis of the density", "program": "our DFT code", "known_error": "In our tests on over 100 crystals, our DFT code's and VASP's mean charges of an element differed by 0.01 e in the median, and by about 0.3 e at most, in perchlorates, where our DFT code's match a calculation with all the electrons."}, "notes": ["A Bader charge is not an oxidation state: in a salt it's usually smaller, and in an alloy it also counts how the atoms share the space.", "Our own script averages the atoms' charges, and gives any maximum of the density on a bond between two like atoms of a non-metal or metalloid to those atoms.", "The remaining notes are on the crystal's structure and ground state.", "In a crystal of molecules, the gap in r²SCAN+rVV10 was typically 35 to 45% narrower than by G₀W₀ in our tests."], "structure": {"cell": {"a": 6.48, "b": 9.4, "c": 6.905, "beta": 95.41}, "sites": [["H", "4e", 0.0918, 0.2492, 0.4534], ["H", "4e", 0.1905, 0.0825, 0.0778], ["H", "4e", 0.2094, 0.5394, 0.7663], ["H", "4e", 0.2837, 0.5893, 0.5664], ["H", "4e", 0.3347, 0.241, -0.0075], ["B", "4e", 0.2999, 0.6127, 0.151], ["O", "4e", 0.1776, 0.5343, 0.6241], ["O", "4e", 0.2047, 0.2138, 0.0425], ["F", "4e", 0.1114, 0.6674, 0.2028], ["F", "4e", 0.2616, 0.5157, 0.9972], ["F", "4e", 0.4055, 0.5457, 0.3094], ["F", "4e", 0.4193, 0.7271, 0.0882]], "relaxed_in": "r²SCAN+rVV10", "starting_structure": "a measured one from the Crystallography Open Database"}, "values": {"mean_charges_e": {"H": 0.67, "B": 2.52, "O": -1.22, "F": -0.85}, "mean_basin_volumes_Å3": {"H": 1.5, "B": 1.0, "O": 16.9, "F": 15.2}}, "ground_state": {"method": "r²SCAN+rVV10", "program": "our DFT code", "energy_above_hull_meV_per_atom": 0, "magnetic_order": "none"}, "notes_on_the_results": {"notes": ["The remaining notes are on the crystal's structure and ground state.", "Its volume ends 7% smaller than in the measured structure from which it began. The calculation leaves out thermal and zero-point expansion."]}, "run_times": {"this_property": ["Our DFT code, r²SCAN+rVV10 single point with Bader charges (48 atoms, 96 k-points): 23 s on 16 vCPUs (AMD EPYC)."]}}